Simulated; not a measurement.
{"formula": "SrCa3Ni", "space_group": "Pm-3m", "property": "Bader charges", "method": {"name": "r²SCAN, with Bader's analysis of the density", "program": "our DFT code", "known_error": "In our tests on over 100 crystals, our DFT code's and VASP's mean charges of an element differed by 0.01 e in the median, and by about 0.3 e at most, in perchlorates, where our DFT code's match a calculation with all the electrons."}, "notes": ["A Bader charge is not an oxidation state: in a salt it's usually smaller, and in an alloy it also counts how the atoms share the space.", "Our own script averages the atoms' charges, and gives any maximum of the density on a bond between two like atoms of a non-metal or metalloid to those atoms.", "The remaining notes are on the crystal's structure and ground state.", "r²SCAN can give a metal moments that are too large, or that the real one lacks, and can choose the wrong order."], "caution": "Some of these results are doubtful; see the notes after them.", "structure": {"cell": {"a": 5.659}, "sites": [["Sr", "1a", 0, 0, 0], ["Ca", "3c", 0, 0.5, 0.5], ["Ni", "1b", 0.5, 0.5, 0.5]], "relaxed_in": "r²SCAN", "starting_structure": "a calculated one from the Alexandria database"}, "values": {"mean_charges_e": null}, "ground_state": {"method": "r²SCAN", "program": "our DFT code", "energy_above_hull_meV_per_atom": 46, "magnetic_order": "ferromagnetic"}, "notes_on_the_results": {"notes": ["A run for this analysis departs from the ground state's: a moment differs by 0.34 μB. So one of the two isn't converged, or they are in different states. For that reason its figures, which follow, don't count as the crystal's values.", "Bader charges, in e, as each element's mean: Sr +0.72, Ca +0.98 and Ni −3.65.", "The atoms' regions have mean volumes, in Å³, of: Sr 37.0, Ca 23.7 and Ni 73.1."]}, "run_times": {"this_property": ["Our DFT code, r²SCAN single point with Bader charges, 2 runs (5 atoms, 500 k-points, spin-polarised): 51 to 59 s each on 4 vCPUs (Intel Xeon)."]}}